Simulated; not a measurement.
{"formula": "SrMgZn17", "space_group": "R3m", "property": "plasma frequency and Fermi velocity", "method": {"name": "r²SCAN", "program": "The DFT code and BoltzTraP2 26.3.1", "known_error": "In our tests on 28 metals, its plasma frequencies missed the measured ones by 13% in the median and were mostly too high, most of all in the magnets Fe and FeSn, at 1.7 and 2.6 times the measured."}, "notes": ["BoltzTraP2 interpolated the bands from 1572 irreducible k-points. The sums over the Fermi surface are at 300 K, without spin–orbit coupling. The plasma frequency is Drude's, unscreened. All electrons are taken to have one mean free path λ, which isn't calculated. Correlations that make electrons heavier are left out."], "structure": {"cell": {"a": 8.951, "c": 13.021}, "sites": [["Sr", "3a", 0, 0, 0.0001], ["Mg", "3a", 0, 0, 0.3082], ["Zn", "3a", 0, 0, 0.5523], ["Zn", "3a", 0, 0, 0.7543], ["Zn", "9b", 0.1675, 0.8325, 0.1455], ["Zn", "9b", 0.1706, 0.8294, 0.4961], ["Zn", "9b", 0.172, 0.828, 0.8392], ["Zn", "18c", 0.0385, 0.3665, 0.3266]], "relaxed_in": "r²SCAN", "starting_structure": "a calculated one from the Alexandria database"}, "values": {"plasma_frequency_eV": 4.89, "rms_fermi_velocity_1e5_m_per_s": 7.06, "resistivity_times_mean_free_path_1e-16_ohm_m2": 15.5, "lowest_plasma_frequency_eV": 4.73, "highest_plasma_frequency_eV": 4.96, "resistivity_times_mean_free_path_along_best_axis_1e-16_ohm_m2": 15.3, "resistivity_times_mean_free_path_along_worst_axis_1e-16_ohm_m2": 16.0}, "ground_state": {"method": "r²SCAN", "program": "dft", "energy_above_hull_meV_per_atom": 86, "magnetic_order": "none"}, "notes_on_the_results": {"notes": ["The plasma frequency is 4.96 eV in the ab plane and 4.73 along c, with a root mean square of 4.89. On their own k-mesh, these sums have 0.29 states per eV and atom at the Fermi level.", "The resistivity times λ is 15.3 × 10⁻¹⁶ Ω m² in the ab plane and 16.0 along c, with a harmonic mean of 15.5."]}, "run_times": {"this_property": ["r²SCAN single point with band energies, 9 runs (19 atoms, 175 k-points): from 20 s (bands at 44 k-points) to 8.7 min (bands at 1,572 k-points) on 16 vCPUs, summing to 21 min.", "BoltzTraP2, band interpolation and Boltzmann transport, 5 runs (19 atoms, 6 bands): from 6 s (44 irreducible k-points) to 27 s (1,572 irreducible k-points) on 4 vCPUs (AMD EPYC), summing to 63 s.", "Together these used 5.6 vCPU-hours."]}}